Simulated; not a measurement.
{"formula": "CsSeF6", "space_group": "R-3m", "property": "electric field gradients and quadrupole couplings", "method": {"name": "r²SCAN", "program": "dft", "known_error": "In our tests on 74 crystals, none a known magnet or with a U, 83 quadrupole couplings lay typically 10% from the measured ones, but small ones can be far off, and in four salts with nearly degenerate d orbitals Fe's Mössbauer splittings were mostly 1.6 to 3 times too large."}, "notes": ["The gradients are for atoms at rest. Vzz is the tensor's principal value of largest size. A coupling is the size of eQVzz/h, for the isotope's tabulated quadrupole moment Q (Stone, IAEA, INDC(NDS)-0833, 2021).", "The gradients are those of the magnetic state, whose order, uneven filling of the orbitals or slight distortion can give a site a gradient or an asymmetry that the structure's symmetry forbids. Where it makes a site's atoms differ, the largest is given. An NQR line leaves out the hyperfine field of that order, which would split it.", "The remaining notes are on the crystal's structure and ground state.", "r²SCAN can choose the wrong magnetic order, or give one to a crystal that really has none."], "caution": "The crystal's structure or ground state is in some doubt; see the notes after the results.", "structure": {"cell": {"a": 7.962, "c": 7.971}, "sites": [["Cs", "3a", 0, 0, 0], ["Se", "3b", 0, 0, 0.5], ["F", "18h", 0.1075, 0.8925, 0.6342]], "relaxed_in": "r²SCAN", "starting_structure": "a calculated one from the Alexandria database"}, "values": {"sites": {"Cs": {"Vzz_1e21_V_per_m2": 1.38, "asymmetry": 0.0, "Vzz_axis": "along c", "isotope": "133Cs", "quadrupole_coupling_size_MHz": 0.114, "highest_NQR_line_MHz": 0.024}, "Se": {"Vzz_1e21_V_per_m2": -0.22, "asymmetry": 0.0}, "F": {"Vzz_1e21_V_per_m2": 20.5, "asymmetry": 0.05}}}, "ground_state": {"method": "r²SCAN", "program": "dft", "energy_above_hull_meV_per_atom": 31, "magnetic_order": "antiferromagnetic", "kind_of_order_is_decided_in_this_method": false}, "notes_on_the_results": {"notes": ["The remaining notes are on the crystal's structure and ground state.", "The magnetic order is undecided, since the lowest states are too close to rank with confidence.", "The gap depends on the order: in r²SCAN and on the same k-points, another state, with a net moment of 1.0 μB per formula unit, has a gap that is 0.25 eV narrower.", "Where a spin is spread over several atoms, as here, the gap in r²SCAN was typically about half of HSE06's in our tests."]}, "run_times": {"this_property": ["r²SCAN single point with electric field gradients (32 atoms, 108 k-points, spin-polarised): 15 s on 16 vCPUs (AMD EPYC)."]}}